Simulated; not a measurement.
{"formula": "Cu3Al", "space_group": "P4/mmm", "property": "orbital make-up of the electronic states", "method": {"name": "r²SCAN, with Löwdin's projections of the states", "program": "our DFT code", "known_error": "In our tests on 61 crystals, our DFT code and VASP agreed within 0.05 eV on a centre and 1 point on a share nine times in ten, but another choice of orbitals often changes a share by 10 to 60% of itself, and typically moves a centre by 0.1 eV, or by 0.3 for an early metal's d and 0.7 for a metal's p."}, "notes": ["Our DFT code projects the states on free atoms' orbitals, made orthogonal by Löwdin's method, and our own script averages over energy, so counts and shares are approximate.", "A shell's centre is the mean energy of the middle 80% of its filled states, over all its element's atoms, and its marks are the means around their 10% and 90% points. Its count includes its share of the bonds, so a formally empty shell has one too.", "Energies are from the Fermi level, and states are counted down to −12 eV, or −17 for Al 3p. A shell may have gaps between its marks, so its centre is a mean and needn't be a level. Weight in a distant band can pull a mark far out, and the centre too.", "Densities of states are of both spins, and are converged to about 5%, except beside narrow peaks and in dips. Those at the Fermi level are averaged over about 0.1 eV, so beside a steep edge they take in its tail."], "caution": "Some of these results are doubtful; see the notes after them.", "structure": {"cell": {"a": 2.972, "c": 5.489}, "sites": [["Cu", "1a", 0, 0, 0], ["Cu", "2h", 0.5, 0.5, 0.2439], ["Al", "1b", 0, 0, 0.5]], "relaxed_in": "r²SCAN", "starting_structure": "a calculated one from the Alexandria database"}, "values": {"filled_shells": {"Cu 3d": {"electrons_per_atom": 9.8, "centre_eV": -3.45, "lower_mark_eV": -4.8, "upper_mark_eV": -2.2}, "Al 3p": {"electrons_per_atom": 2.7, "centre_eV": -4.41, "lower_mark_eV": -8.2, "upper_mark_eV": -0.8}}, "states_at_the_fermi_level_per_eV_per_atom": 0.27, "mean_states_per_eV_per_atom_in_ranges_from_the_fermi_level": {"−1.5 to 0 eV": 0.33, "−0.3 to 0 eV": 0.29, "0 to 0.3 eV": 0.27, "0 to 1.5 eV": 0.23}, "shares_at_the_fermi_level_percent": {"Al 3p": 28, "Cu 3d": 25, "the rest": 47}, "states_at_the_fermi_level_per_eV_per_atom_of_its_element": {"Cu 3d": 0.09, "Al 3p": 0.3}}, "ground_state": {"method": "r²SCAN", "program": "our DFT code", "energy_above_hull_meV_per_atom": 52, "magnetic_order": "none"}, "notes_on_the_results": {"notes": ["Within 1.5 eV of the Fermi level the density of states, per eV and atom and averaged over about 0.1 eV, is highest (0.44) at the lower end of that range. Within 1.5 eV of the Fermi level it is lowest (0.16) at the upper end of that range.", "The rest of the states lies in shells that aren't named, such as most elements' outer s, or in no orbital, as between the atoms. At the Fermi level it is so large that the named shells are a poor description. Most metals' empty p shells aren't projected on, so their neighbours' counts and shares take in part of that weight.", "The remaining notes are on the crystal's structure and ground state.", "The crystal lies 52 meV per atom above another structure of this formula, one from the Materials Project in space group Pmmn."]}, "run_times": {"this_property": ["Our DFT code, r²SCAN single point with density of states (4 atoms, 1,008 k-points, 5,808-point k-mesh for the density of states): 21 s on 4 vCPUs (AMD EPYC)."]}}